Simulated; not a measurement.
{"formula": "FeZn2Al", "space_group": "I-4m2", "property": "magnetocrystalline anisotropy and orbital moments", "method": {"name": "r²SCAN with spin–orbit coupling, in the projected form, by second variation, summed by tetrahedra", "program": "dft", "known_error": "On 20 ferromagnetic metals in our tests, given their measured structures and orders, it had the measured easy direction for 16 and the anisotropy constant within a factor of two for 10, but another order can reverse its sign. r²SCAN has no unique form for spins that can tilt. On 60 random magnets with small cells, in the DFT code but with smearing, older PAW data and coarser k-meshes, the spin–orbit part in its multicollinear form, which we trust less, differed from the projected form's by a median of 21%, and had the other sign for 6. In the projected form, second variation came within 10% of self-consistent runs for 56 of the 58 of those that had both."}, "notes": ["The anisotropy is for 0 K, and includes the dipolar energy. We haven't tested the orbital moments against measurements.", "An element's sites are numbered as they come in the structure.", "The remaining notes are on the crystal's structure and ground state.", "r²SCAN puts the magnetic metals Cr, Fe and Co too low in energy beside many of their compounds, so one that has been made can seem unstable, most of all where that element is among its competing phases.", "r²SCAN can give a metal moments that are too large, or that the real one lacks, and can choose the wrong order."], "values": {"anisotropy_constant_MJ_per_m3": -0.0012, "anisotropy_energy_meV_per_magnetic_atom": -0.0004, "easy_plane_at_right_angles_to": "c", "direction_is_clear_of_the_k_point_error": false, "orbital_moments_μB": {"spins along c": {"Fe": 0.056}, "spins along a": {"Fe": 0.048}}}, "structure": {"cell": {"a": 3.683, "c": 7.766}, "sites": [["Fe", "2a", 0, 0, 0], ["Zn", "2b", 0, 0, 0.5], ["Zn", "2c", 0, 0.5, 0.25], ["Al", "2d", 0, 0.5, 0.75]], "relaxed_in": "r²SCAN", "starting_structure": "a calculated one from the Alexandria database"}, "ground_state": {"method": "r²SCAN", "program": "dft", "energy_above_hull_meV_per_atom": 48, "magnetic_order": "antiferromagnetic"}, "notes_on_the_results": {"notes": ["In the calculated order, spins are parallel out to 3.68 Å, and opposed in all of the Fe–Fe pairs at 4.68 Å and in none at 5.21 Å. The real crystal's pattern can be another.", "Spin–orbit coupling is added to the collinear state by second variation. In r²SCAN the spin moments within atomic spheres are Fe ±2.27, Zn1 ±0.05 μB.", "The spins come out lying in the plane at right angles to c. Along c they cost 0.0004 meV per magnetic atom more, so K = −0.0012 MJ/m³, to within about 0.0058 from the k-points and how they are summed. K is too near its error, so which direction is easier isn't settled.", "In meV per magnetic atom, the energy along a less that along c is made of +0.0253 from spin–orbit coupling in second variation with smearing, +0.0038 from removing the smearing and −0.0295 from the dipolar fields between the atoms (without a sample's shape). Half the change in each element's spin–orbit energy is Fe +0.0394, Zn −0.0130, Al −0.0006. That splits what two elements cause together equally between them, and would add up to the first part if second order were exact.", "Orbital moments are means over a site's atoms, projected on orthogonalised (Löwdin) atomic orbitals, in second variation, and positive where parallel to the atom's spin.", "The dipolar part is summed over the spin density of the run without spin–orbit coupling. It leaves out each atom's field on itself, taking an atom to be all the points that lie nearest to it. With touching spheres as the atoms, it would be −0.0299 meV per magnetic atom, in place of −0.0295.", "In its projected form, r²SCAN sees the spin density only along the direction that is being tested, so a tilt of the spins away from that direction has no exchange field.", "The finest k-mesh has 3,456 points. The directions' energies are summed on it by tetrahedra, which have no smearing but converge more slowly with the k-mesh. The density, the spin and orbital moments and the elements' shares have a Gaussian smearing of 0.1 eV. The PAW data and the cutoff, of 561 eV, are the defaults of the DFT code."]}, "run_times": {"this_property": ["r²SCAN single point (8 atoms, 432 k-points, spin-polarised): 14 s on 4 vCPUs (Intel Xeon).", "NumPy and SciPy, dipolar sum over the spin density: 2 s on 4 vCPUs (Intel Xeon).", "r²SCAN single point with force-theorem magnetic anisotropy, continued from the converged state (8 atoms, 432 k-points, 3,456-point k-mesh for the non-self-consistent bands, spin-polarised): 2.9 min on 4 vCPUs (Intel Xeon).", "Together these used 13 vCPU-minutes."]}}